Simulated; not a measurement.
{"reaction": "SiF2(OH)2 → SiF2(OH) + OH", "what": "Loss of OH from difluorodihydroxysilane as a radical, in the gas", "ligands": {"OH": "hydroxo"}, "about": "Each species is calculated as one uncharged molecule in vacuum, in its lowest form found, whatever its form in a real solid, liquid or vapour. Molecules are chosen to fill series, and some have never been made.", "series": ["Loss of OH from MF2(OH)2 as a radical, in the gas", "Loss of X from SiF2X2 as a radical, in the gas", "Loss of OH from Si(OH)2Z2 as a radical, in the gas", "Loss of OH from Si(OH)ₙF₄₋ₙ as a radical, in the gas"], "method": {"program": "The DFT code, in Gaussian basis sets, with all electrons and scalar relativity (X2C).", "structures": "Shapes, conformers and spins were searched with the learned potential OrbMol-v2. The lowest few of each spin were then relaxed in PBE0-D3(BJ), which also gave the harmonic vibrations. That used x2c-TZVPPall on C and H, and the energies' basis on other atoms.", "energies": "Single points on those structures, each with a search for lower electronic states, in x2c-TZVPPall (quadruple zeta from K on) with added diffuse functions, and with no counterpoise correction. Open shells are unrestricted, and so is a singlet where that lowers it. Each species has the spin that is lowest in ωB97M-V, which is the main method. ωB97M(2) is a double hybrid.", "CCSD(T)": "On restricted Hartree–Fock orbitals, in x2c-TZVPPall, plus MP2's change on going to x2c-QZVPPall with added diffuse functions. Hf to Hg instead have cc-pwCVTZ-PP and cc-pwCVQZ-PP, with core potentials. The valence is correlated, with any shells just under it, and the rest is frozen. It isn't extrapolated to a complete basis.", "thermal_terms": "An ideal gas at 1 bar, of rigid rotors with PBE0-D3(BJ)'s unscaled harmonic vibrations. The entropy of modes under about 100 cm⁻¹ is damped by Grimme's formula. Only one conformer counts, so entropies and free energies of floppy molecules are rough. All the methods share these terms, and the spin–orbit shift.", "charges_and_bond_orders": "Intrinsic charges and spin populations come from the DFT code's own form of intrinsic atomic orbitals, and bond orders are Wiberg–Mayer indices in similar orbitals.", "spin_orbit_coupling": "Only degenerate radicals' first-order lowering is counted, from their PBE0 orbitals, or for a free atom from the DFT code's built-in PBE atom."}, "check_against_measurements": "This reaction counts as unchecked, as the check had too few cases like it. On 36 measured main-group bond enthalpies (nearly all to H, halogens or alkyls, and none of them to Ga or In), ωB97M-V is off by a mean of 10 kJ/mol (3.1%), and passes the marks that were set beforehand.", "check_of_the_search": "Of 139 random reactions that were searched again, with 2.5 times the effort and other random starts, 0 of 263 species and 2 of 32 saddles came out over 4 kJ/mol lower. The largest fall in a barrier was 41 kJ/mol (13%). The reaction enthalpies moved by a mean of 0.1 kJ/mol (0.04%). That leaves out 1 whose repeat hadn't ended.", "products_less_reactants": {"enthalpy_at_298_K_kJ_per_mol": {"ωB97M-V": 579.8, "PBE0-D3(BJ)": 553.6, "r²SCAN-D4": 552.9, "ωB97M(2)": 577.5, "CCSD(T)": 581.2}, "agreement": "The 5 values agree on its sign. They span 28 kJ/mol, or 5% of ωB97M-V's.", "its_parts_kJ_per_mol": {"ωB97M-V electronic energy": 593.1, "spin–orbit shift": -0.8, "PBE0-D3(BJ) zero-point energy": -17.9, "heating to 298 K": 5.4}, "PBE0-D3(BJ)_entropy_at_298_K_J_per_mol_K": 160, "ωB97M-V_Gibbs_energy_at_1_bar_kJ_per_mol": {"298 K": 532, "500 K": 499, "700 K": 467}, "D3(BJ)_dispersion's_part_of_PBE0's_value_kJ_per_mol": 3.0}, "the_broken_bond_in_PBE0-D3(BJ)": {"ligand": "OH", "distances_Å": {"Si–O": 1.616}, "bond_order": 0.82, "relaxed_force_constant_N_per_m": 532, "ligand's_intrinsic_charge_e": -0.45, "ligand's_Bader_charge_e": -0.81, "electronic_energy_to_part_the_unrelaxed_fragments_kJ_per_mol": 568, "their_relaxation_afterwards_kJ_per_mol": {"the rest": -1, "the ligand": -1}}, "ceilings_on_the_rate": {"method": "A rough ceiling, as no path was searched: the equilibrium constant, times the rate at which the two products would rejoin if every collision of hard spheres 5 Å across did so, and at most kT/h. A barrier to rejoining, a change of spin or the need to line up makes the real rate lower, perhaps by powers of ten. It's the forward rate alone, in the high-pressure limit, so a small molecule at a reactor's pressure can be far slower, and a surface far faster. The rates aren't checked against measurements, and an error of 10 kJ/mol changes one 8-fold at 300 °C. The methods share their entropies, whose error can be tenfold too, and isn't in the spread.", "200 °C": {"log10_of_the_rate_per_s": {"ωB97M-V": -45.6, "PBE0-D3(BJ)": -42.7, "r²SCAN-D4": -42.6, "ωB97M(2)": -45.3, "CCSD(T)": -45.7}, "spread_across_methods_in_powers_of_ten": 3.1, "in_ωB97M-V": {"set_by": "the products' parting", "ΔH_kJ_per_mol": 580, "log10_of_the_prefactor_of_exp(−ΔH/RT)_per_s": 18.4}}, "300 °C": {"log10_of_the_rate_per_s": {"ωB97M-V": -34.5, "PBE0-D3(BJ)": -32.1, "r²SCAN-D4": -32.0, "ωB97M(2)": -34.3, "CCSD(T)": -34.6}, "spread_across_methods_in_powers_of_ten": 2.6, "in_ωB97M-V": {"set_by": "the products' parting", "ΔH_kJ_per_mol": 580, "log10_of_the_prefactor_of_exp(−ΔH/RT)_per_s": 18.4}}, "400 °C": {"log10_of_the_rate_per_s": {"ωB97M-V": -26.6, "PBE0-D3(BJ)": -24.6, "r²SCAN-D4": -24.6, "ωB97M(2)": -26.5, "CCSD(T)": -26.8}, "spread_across_methods_in_powers_of_ten": 2.2, "in_ωB97M-V": {"set_by": "the products' parting", "ΔH_kJ_per_mol": 579, "log10_of_the_prefactor_of_exp(−ΔH/RT)_per_s": 18.3}}}, "species": [{"species": "SiF2(OH)2", "name": "difluorodihydroxysilane", "formula": "H2F2O2Si", "spin": "singlet", "starts_relaxed": {"by the learned potential": 32, "by DFT, until clearly higher": 5}, "in_PBE0-D3(BJ)": {"bonds_to_the_centre": [{"ligand": "F", "count": 2, "distances_Å": {"Si–F": 1.574}, "bond_order": 0.67, "relaxed_force_constant_N_per_m": 582, "ligand's_intrinsic_charge_e": -0.56}, {"ligand": "OH", "count": 2, "distances_Å": {"Si–O": 1.616}, "bond_order": 0.82, "relaxed_force_constant_N_per_m": 532, "ligand's_intrinsic_charge_e": -0.45}], "angles_degrees": {"F–Si–F": [106], "F–Si–O": [107, 110, 112], "O–Si–O": [110]}, "centre's_charge_e": {"intrinsic": 2.0, "Bader": 3.31}, "dipole_moment_D": 2.36, "highest_filled_level_eV": -10.24, "orbital_gap_eV": 9.59, "zero_point_energy_kJ_per_mol": 91.8, "entropy_at_298_K_J_per_mol_K": 331, "strongest_harmonic_infrared_bands_[cm⁻¹,km/mol]": [[807, 200], [961, 223], [1010, 237], [1035, 201], [3947, 125]], "atoms_Å": "Si 0.000 0.000 0.000; F -0.116 -0.961 -1.242; F 0.651 1.333 -0.550; O -1.438 0.333 0.658; H -2.028 0.941 0.215; O 0.940 -0.738 1.077; H 0.913 -0.449 1.988"}}, {"species": "SiF2(OH)", "name": "difluoro(hydroxo)silicon", "formula": "HF2OSi", "spin": "doublet", "⟨S²⟩_in_ωB97M-V": 0.751, "starts_relaxed": {"by the learned potential": 24, "by DFT, until clearly higher": 3}, "in_PBE0-D3(BJ)": {"bonds_to_the_centre": [{"ligand": "F", "count": 2, "distances_Å": {"Si–F": 1.584}, "bond_order": 0.71, "relaxed_force_constant_N_per_m": 548, "ligand's_intrinsic_charge_e": -0.55}, {"ligand": "OH", "count": 1, "distances_Å": {"Si–O": 1.626}, "bond_order": 0.89, "relaxed_force_constant_N_per_m": 492, "ligand's_intrinsic_charge_e": -0.43}], "angles_degrees": {"F–Si–F": [107], "F–Si–O": [106, 111]}, "centre's_charge_e": {"intrinsic": 1.53, "Bader": 2.51}, "centre's_intrinsic_spin_population": 0.79, "dipole_moment_D": 2.37, "highest_filled_level_eV": -7.16, "orbital_gap_eV": 4.26, "zero_point_energy_kJ_per_mol": 51.5, "entropy_at_298_K_J_per_mol_K": 308, "strongest_harmonic_infrared_bands_[cm⁻¹,km/mol]": [[186, 88], [787, 192], [938, 199], [966, 129], [3930, 133]], "atoms_Å": "Si 0.000 0.000 0.000; F -0.160 -1.575 -0.031; F -1.026 0.603 -1.056; O -0.386 0.449 1.515; H -0.358 1.379 1.740"}}, {"species": "OH", "name": "hydroxyl radical", "formula": "HO", "smiles": "[OH]", "spin": "doublet", "⟨S²⟩_in_ωB97M-V": 0.753}], "run_times": ["search over shapes, conformers and spins, with the learned potential OrbMol-v2, 3 runs (2 to 7 atoms): 14 to 18 s each on 4 vCPUs (AMD EPYC, Intel Xeon).", "PBE0-D3(BJ) relaxations and vibrations, in the DFT code, 3 runs (2 to 7 atoms): 5 to 97 s each on 4 vCPUs (AMD EPYC).", "single points in four functionals, with PBE0's charges and bond orders, in the DFT code, 3 runs (2 to 7 atoms): 8 to 40 s each on 4 vCPUs (AMD EPYC).", "CCSD(T) in a triple-zeta basis, and MP2 in a quadruple-zeta one, in the DFT code (7 atoms): 23 s on 8 vCPUs (AMD EPYC).", "CCSD(T) in a triple-zeta basis, and MP2 in a quadruple-zeta one, in the DFT code, 2 runs (2 to 5 atoms): 3 to 30 s each on 4 vCPUs (AMD EPYC).", "PBE0-D3(BJ) single points of the two unrelaxed fragments, in the DFT code (5 atoms): 5 s on 4 vCPUs (AMD EPYC)."]}